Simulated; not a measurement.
{"material": "amorphous SiO₂/largely crystalline HfO₂ with an oxide layer of 50% Ba and 50% La", "family": "dipole layers between amorphous silica and largely crystalline hafnia", "design": {"dopant": "Ba", "codopant": "La", "share": 50}, "added_cations_1e14_per_cm2": {"Ba": 3.63, "La": 3.63}, "method": "Learned potentials made this structure. NEP89 quenched the two films, and PET-MAD relaxed them, and then, with every mass set to 25 u, melted the middle of the stack at 5000 K, held it at 3200 K for 4.5 ps, cooled it to 1400 K in 9 ps and then to 100 K, and relaxed it. r²SCAN at 500 eV (PAW, Γ point, dipole correction) then relaxed it for up to 12 steps, towards 0.12 eV/Å. Atoms tagged 0 stayed where the potentials put them, and those tagged 2 moved as one body. The undoped stacks' and crystalline oxides' values were calculated beforehand in the DFT code, with the same PAW files. A threshold shift is the vacuum step of a blank, which is the same stack with a layer of HfO₂, less this stack's.", "check_against_measurements": "This method missed its check: for six elements, differences between mean shifts were 0.32 V off, where 0.25 was allowed and predicting no change gives 0.44. That supports a large change's direction, and not its size. The other quantities are unchecked. No measured shift was compared for Ba.", "limits": "There is no silicon channel, gate metal or fixed charge, and the layer was put at the interface by hand. The potentials have no explicit long-range electrostatics. PET-MAD's energies favour large dipoles more than r²SCAN's do, so it probably exaggerates differences between layers. The slab's free faces can set its gap. The melt's height is fixed by an assumed volume for each oxide, which the added thickness mostly repeats.", "note": "This is one small glass. Its step scatters from glass to glass by 0.6 to 1.2 V, depending on the layer, so only the mean of many is a prediction. A state's shares are as the DFT code divides it among the atoms, and another division would give other shares.", "zero_of_the_shifts": "The blank only adds HfO₂ to HfO₂, which should shift nothing, yet its vacuum step lies 0.26 ± 0.05 V from that of the stack with no layer, for an unknown cause. So the zero of these shifts is unsure by about that much, and those from the blank were mostly more negative than the measured ones.", "threshold_shift_of_all_cells_V": {"mean": -1.017, "standard_error": 0.071, "cells": 128, "mean_from_the_stack_with_no_layer": -0.752}, "r2SCAN": {"vacuum_step_hafnia_less_silica_eV": -0.294, "slab_gap_eV": 3.748, "highest_filled_state_shares": {"O": 0.94, "Si": 0.0, "Hf": 0.05, "Ba": 0.0, "La": 0.01}, "lowest_empty_state_shares": {"O": 0.44, "Si": 0.11, "Hf": 0.02, "Ba": 0.05, "La": 0.38}, "threshold_shift_V": -0.877, "largest_force_left_eV_per_angstrom": 0.073, "dopants": {"Ba": {"effective_coordination_number": 5.12, "oxygen_bond_angstrom": 2.688, "share_of_its_oxygens_on_Si": 0.65, "share_of_its_oxygens_on_Hf": 0.4}, "La": {"effective_coordination_number": 5.35, "oxygen_bond_angstrom": 2.41, "share_of_its_oxygens_on_Si": 0.39, "share_of_its_oxygens_on_Hf": 0.61}}, "Si_O_Si_bridges": 42, "oxygens_on_one_Si": 12, "O_O_bonds": 0}, "structure_from_the_learned_potentials": {"cell_angstrom": [10.5, 10.5, 29.0], "elements": "O O O O O Si Si O O O O O O O Si O O Si O O O Si Si Si Si O O Si O O O Si O Si O O O O O O O Si O O O Si O Si O O Si Si O O Si O Si O O Si Si O O O Si O Si O O Si O Si Hf Hf Hf Hf Hf O O O O Hf O O Hf O Hf Hf Hf O O O O Hf O Hf O O O O O O O O O O O O O O O Hf Hf O Hf O Hf O O O Hf O Hf O O O O Hf O Hf O Hf Hf Hf O O O O O O O O O Hf O O Ba O O O Ba La Ba O La Ba La O La O O O", "tags": "111011110011111000011110100010110000011011011000010000010010110001100001212121212122212122111222111222212211211212212212111122111111212212212211111111111111111111", "positions_angstrom": [[6.172, 9.452, 12.761], [2.668, 8.33, 10.63], [1.83, 4.365, 10.005], [6.349, 4.383, 5.676], [6.689, 8.68, 9.449], [4.371, 5.696, 13.1], [3.202, 4.089, 10.805], [3.855, 2.095, 16.318], [3.03, 7.819, 6.028], [0.044, 4.913, 8.407], [10.211, 0.278, 9.993], [6.124, 6.088, 8.638], [9.538, 7.59, 12.309], [6.485, 4.007, 10.041], [5.402, 0.311, 13.272], [4.617, 9.996, 6.197], [5.6, 1.878, 5.682], [1.66, 4.864, 8.463], [2.139, 3.711, 7.431], [3.434, 2.49, 10.998], [7.742, 6.412, 10.724], [2.974, 0.956, 11.216], [2.508, 9.207, 9.298], [7.954, 4.515, 5.94], [7.001, 5.03, 11.234], [3.749, 8.804, 8.377], [10.024, 2.492, 7.362], [2.183, 3.877, 5.81], [2.809, 0.261, 9.761], [4.959, 3.397, 7.756], [3.979, 7.266, 12.981], [9.521, 3.912, 11.184], [3.728, 3.622, 5.38], [8.817, 10.15, 6.076], [9.662, 0.844, 5.345], [1.021, 2.878, 5.214], [1.15, 9.013, 8.375], [8.114, 4.124, 12.006], [5.782, 5.611, 12.14], [2.187, 6.271, 7.868], [1.53, 0.746, 11.947], [4.61, 0.669, 16.454], [5.723, 0.973, 8.155], [9.692, 8.12, 9.732], [9.522, 0.235, 12.604], [6.803, 7.678, 8.227], [1.872, 5.429, 5.401], [10.202, 9.527, 8.859], [5.679, 7.827, 7.058], [4.037, 0.154, 12.188], [5.149, 3.364, 6.128], [10.038, 2.383, 5.734], [9.385, 9.998, 7.578], [8.171, 4.303, 7.556], [5.798, 0.552, 6.573], [4.182, 4.87, 9.773], [9.48, 3.697, 8.304], [8.848, 3.365, 5.194], [10.37, 2.637, 11.728], [4.233, 8.568, 6.863], [9.314, 6.954, 10.868], [9.051, 3.213, 9.76], [7.244, 10.468, 6.193], [8.555, 5.945, 5.424], [9.135, 7.288, 6.143], [3.29, 4.782, 12.257], [5.488, 4.602, 8.839], [8.223, 7.359, 7.502], [0.26, 7.228, 6.321], [1.817, 6.752, 6.356], [8.934, 8.699, 5.342], [10.431, 0.956, 11.548], [0.866, 1.236, 23.37], [5.168, 4.866, 19.411], [3.461, 2.986, 22.285], [10.327, 8.226, 19.703], [8.709, 6.486, 22.261], [3.344, 1.581, 18.99], [2.344, 4.735, 21.989], [3.748, 6.499, 20.186], [7.589, 4.737, 21.977], [2.333, 2.847, 17.619], [4.832, 2.99, 23.758], [7.274, 9.98, 23.795], [6.126, 1.234, 23.381], [6.304, 6.514, 19.7], [3.462, 6.488, 22.282], [10.195, 4.794, 16.101], [8.707, 9.986, 22.26], [2.018, 2.984, 23.806], [1.138, 3.377, 16.114], [9.247, 8.45, 17.961], [0.851, 10.162, 19.924], [6.126, 4.736, 23.378], [10.076, 2.986, 23.736], [0.87, 4.733, 23.372], [1.426, 8.365, 18.196], [8.905, 1.045, 17.994], [6.714, 7.417, 15.363], [4.871, 1.242, 21.799], [4.871, 8.236, 21.798], [7.275, 6.486, 23.792], [2.017, 6.486, 23.798], [3.757, 9.798, 20.059], [7.59, 8.235, 21.974], [10.118, 1.239, 21.78], [5.701, 3.011, 19.869], [9.023, 2.993, 20.174], [10.119, 8.24, 21.782], [3.305, 4.504, 18.424], [6.33, 10.034, 19.918], [6.128, 8.233, 23.376], [0.459, 7.969, 16.329], [7.274, 2.987, 23.794], [0.87, 8.237, 23.369], [3.644, 9.98, 16.961], [3.459, 9.989, 22.281], [4.83, 9.989, 23.753], [1.277, 6.052, 16.903], [2.015, 9.987, 23.802], [2.373, 10.194, 18.607], [8.992, 6.553, 20.114], [5.17, 1.17, 19.657], [6.423, 8.544, 17.907], [10.077, 6.487, 23.736], [4.83, 6.488, 23.758], [8.854, 3.654, 15.283], [5.184, 8.153, 19.592], [9.316, 4.892, 17.85], [2.457, 6.384, 18.503], [9.626, 6.659, 15.471], [10.048, 4.74, 19.707], [8.707, 2.987, 22.262], [10.227, 1.41, 19.464], [2.343, 1.238, 21.986], [10.118, 4.734, 21.784], [1.147, 1.077, 17.729], [2.345, 8.24, 21.988], [4.869, 4.741, 21.799], [8.909, 9.881, 20.127], [10.074, 9.992, 23.735], [7.59, 1.235, 21.983], [0.878, 3.208, 19.152], [7.763, 9.957, 18.473], [10.077, 5.438, 10.958], [4.612, 5.316, 14.603], [1.389, 8.551, 12.911], [5.864, 0.844, 17.527], [4.054, 7.48, 17.936], [5.049, 0.083, 14.909], [6.23, 3.458, 15.389], [4.456, 7.819, 15.659], [6.941, 1.138, 10.156], [6.094, 1.693, 13.011], [7.547, 6.546, 17.536], [10.059, 1.39, 15.42], [8.229, 8.412, 14.082], [0.938, 6.353, 19.793], [5.032, 8.14, 11.084], [6.025, 4.839, 17.634], [2.078, 8.148, 15.245], [9.967, 9.331, 15.236]]}, "structure_after_r2SCAN": {"cell_angstrom": [10.5, 10.5, 29.0], "elements": "O O O O O Si Si O O O O O O O Si O O Si O O O Si Si Si Si O O Si O O O Si O Si O O O O O O O Si O O O Si O Si O O Si Si O O Si O Si O O Si Si O O O Si O Si O O Si O Si Hf Hf Hf Hf Hf O O O O Hf O O Hf O Hf Hf Hf O O O O Hf O Hf O O O O O O O O O O O O O O O Hf Hf O Hf O Hf O O O Hf O Hf O O O O Hf O Hf O Hf Hf Hf O O O O O O O O O Hf O O Ba O O O Ba La Ba O La Ba La O La O O O", "tags": "111011110011111000011110100010110000011011011000010000010010110001100001212121212122212122111222111222212211211212212212111122111111212212212211111111111111111111", "positions_angstrom": [[6.205, 9.326, 12.541], [2.633, 8.344, 10.596], [1.84, 4.323, 9.978], [6.349, 4.383, 5.676], [6.708, 8.688, 9.433], [4.339, 5.609, 13.047], [3.22, 4.048, 10.758], [3.784, 1.856, 16.061], [3.03, 7.819, 6.028], [0.044, 4.913, 8.407], [10.235, 0.289, 9.957], [6.118, 6.102, 8.651], [9.674, 7.56, 12.211], [6.516, 3.996, 10.007], [5.433, 0.167, 13.077], [4.617, 9.996, 6.197], [5.6, 1.878, 5.682], [1.66, 4.864, 8.463], [2.139, 3.711, 7.431], [3.518, 2.464, 10.911], [7.742, 6.407, 10.769], [3.014, 0.944, 11.122], [2.498, 9.226, 9.276], [7.954, 4.515, 5.94], [7.018, 4.988, 11.227], [3.749, 8.804, 8.377], [10.024, 2.492, 7.362], [2.183, 3.877, 5.81], [2.785, 0.291, 9.662], [4.959, 3.397, 7.756], [4.007, 7.187, 12.889], [9.532, 3.887, 11.155], [3.728, 3.622, 5.38], [8.817, 10.15, 6.076], [9.662, 0.844, 5.345], [1.021, 2.878, 5.214], [1.15, 9.013, 8.375], [8.138, 4.091, 11.99], [5.775, 5.472, 12.136], [2.187, 6.271, 7.868], [1.584, 0.785, 11.877], [4.529, 0.434, 16.208], [5.723, 0.973, 8.155], [9.663, 8.114, 9.673], [9.572, 0.251, 12.537], [6.803, 7.678, 8.227], [1.872, 5.429, 5.401], [10.202, 9.527, 8.859], [5.679, 7.827, 7.058], [4.057, 0.072, 12.042], [5.149, 3.364, 6.128], [10.038, 2.383, 5.734], [9.385, 9.998, 7.578], [8.171, 4.303, 7.556], [5.798, 0.552, 6.573], [4.192, 4.886, 9.761], [9.48, 3.697, 8.304], [8.848, 3.365, 5.194], [10.428, 2.654, 11.681], [4.233, 8.568, 6.863], [9.343, 6.927, 10.805], [9.048, 3.175, 9.741], [7.244, 10.468, 6.193], [8.555, 5.945, 5.424], [9.135, 7.288, 6.143], [3.251, 4.715, 12.21], [5.504, 4.596, 8.841], [8.223, 7.359, 7.502], [0.26, 7.228, 6.321], [1.817, 6.752, 6.356], [8.934, 8.699, 5.342], [10.484, 0.983, 11.501], [0.71, 0.853, 23.067], [5.02, 4.493, 19.15], [3.305, 2.603, 21.982], [10.177, 7.856, 19.412], [8.553, 6.103, 21.959], [3.212, 1.214, 18.692], [2.188, 4.352, 21.686], [3.614, 6.112, 19.898], [7.434, 4.354, 21.674], [2.201, 2.507, 17.349], [4.676, 2.607, 23.455], [7.118, 9.597, 23.492], [5.97, 0.851, 23.078], [6.15, 6.161, 19.43], [3.306, 6.105, 21.979], [10.093, 4.442, 15.783], [8.551, 9.603, 21.958], [1.862, 2.6, 23.503], [1.02, 3.008, 15.825], [9.099, 8.097, 17.659], [0.726, 9.796, 19.637], [5.97, 4.353, 23.075], [9.92, 2.602, 23.434], [0.714, 4.35, 23.069], [1.263, 7.996, 17.942], [8.76, 0.665, 17.709], [6.674, 7.068, 15.145], [4.715, 0.859, 21.497], [4.716, 7.853, 21.495], [7.119, 6.103, 23.49], [1.861, 6.103, 23.496], [3.616, 9.446, 19.768], [7.434, 7.852, 21.671], [9.962, 0.856, 21.477], [5.554, 2.64, 19.597], [8.889, 2.612, 19.866], [9.963, 7.857, 21.479], [3.173, 4.154, 18.142], [6.194, 9.664, 19.651], [5.972, 7.85, 23.074], [0.372, 7.585, 16.075], [7.118, 2.604, 23.492], [0.714, 7.854, 23.066], [3.523, 9.749, 16.634], [3.303, 9.606, 21.978], [4.674, 9.606, 23.45], [1.156, 5.669, 16.642], [1.86, 9.604, 23.499], [2.239, 9.827, 18.312], [8.842, 6.174, 19.776], [5.029, 0.804, 19.387], [6.243, 8.193, 17.608], [9.921, 6.104, 23.433], [4.674, 6.104, 23.455], [8.728, 3.337, 14.977], [5.039, 7.806, 19.333], [9.219, 4.504, 17.538], [2.316, 6.027, 18.244], [9.539, 6.315, 15.172], [9.921, 4.35, 19.407], [8.552, 2.604, 21.959], [10.09, 1.03, 19.179], [2.187, 0.855, 21.684], [9.963, 4.351, 21.481], [1.014, 0.722, 17.457], [2.19, 7.857, 21.686], [4.713, 4.358, 21.496], [8.771, 9.51, 19.827], [9.918, 9.609, 23.432], [7.434, 0.852, 21.68], [0.759, 2.842, 18.888], [7.606, 9.592, 18.189], [10.071, 5.403, 10.877], [4.496, 5.196, 14.548], [1.395, 8.656, 12.895], [5.773, 0.518, 17.288], [3.829, 7.255, 17.725], [5.07, -0.093, 14.682], [6.132, 3.248, 15.129], [4.443, 7.607, 15.532], [7.018, 1.019, 10.188], [6.14, 1.544, 12.803], [7.457, 6.163, 17.364], [9.875, 1.059, 15.231], [8.163, 8.072, 13.918], [0.798, 5.982, 19.514], [4.983, 8.014, 10.962], [5.904, 4.478, 17.395], [2.032, 7.807, 15.088], [9.963, 8.995, 14.97]]}, "run_times": ["melt and quench of 2 cells with the learned potential PET-MAD, 64 runs (162 atoms): 1,986 to 5,332 s each on 4 vCPUs (AMD EPYC, Intel Xeon).", "r²SCAN relaxation, 128 runs (162 atoms): 138 to 1,000 s each on 16 vCPUs (AMD EPYC, Intel Xeon).", "HSE06 single point, 4 runs (162 atoms): 457 to 751 s each on 16 vCPUs (AMD EPYC)."]}